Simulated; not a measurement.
{"formula": "TiPd6Cu5", "space_group": "Cmmm", "property": "plasma frequency and Fermi velocity", "method": {"name": "r²SCAN", "program": "The DFT code and BoltzTraP2 26.3.1", "known_error": "In our tests on 28 metals, its plasma frequencies missed the measured ones by 13% in the median and were mostly too high, most of all in the magnets Fe and FeSn, at 1.7 and 2.6 times the measured."}, "notes": ["BoltzTraP2 interpolated the bands from 1428 irreducible k-points. The sums over the Fermi surface are at 300 K, without spin–orbit coupling. The plasma frequency is Drude's, unscreened. All electrons are taken to have one mean free path λ, which isn't calculated. Correlations that make electrons heavier are left out."], "values": {"plasma_frequency_eV": 4.25, "rms_fermi_velocity_1e5_m_per_s": 5.25, "resistivity_times_mean_free_path_1e-16_ohm_m2": 15.4, "lowest_plasma_frequency_eV": 3.78, "highest_plasma_frequency_eV": 4.68, "resistivity_times_mean_free_path_along_best_axis_1e-16_ohm_m2": 13.1, "resistivity_times_mean_free_path_along_worst_axis_1e-16_ohm_m2": 18.7}, "structure": {"cell": {"a": 3.991, "b": 11.912, "c": 6.821}, "sites": [["Ti", "2a", 0, 0, 0], ["Pd", "4l", 0, 0.5, 0.246], ["Pd", "8n", 0, 0.1663, 0.2513], ["Cu", "2d", 0, 0, 0.5], ["Cu", "4i", 0, 0.3301, 0], ["Cu", "4j", 0, 0.3361, 0.5]], "relaxed_in": "r²SCAN", "starting_structure": "a calculated one from the Open Quantum Materials Database"}, "ground_state": {"method": "r²SCAN", "program": "dft", "energy_above_hull_meV_per_atom": 0, "magnetic_order": "none"}, "notes_on_the_results": {"notes": ["The plasma frequency is 4.68 eV along a, 4.25 along c and 3.78 along b, with a root mean square of 4.25. On their own k-mesh, these sums have 0.34 states per eV and atom at the Fermi level.", "The resistivity times λ is 13.1 × 10⁻¹⁶ Ω m² along a, 15.5 along c and 18.7 along b, with a harmonic mean of 15.4."]}, "run_times": {"this_property": ["r²SCAN single point with band energies, 8 runs (12 atoms, 300 k-points): from 8 s (bands at 99 k-points) to 29 s (bands at 320 k-points) on 16 vCPUs (AMD EPYC), summing to 2.6 min.", "BoltzTraP2, band interpolation and Boltzmann transport, 4 runs (12 atoms, 6 bands): from 6 s (99 irreducible k-points) to 12 s (1,428 irreducible k-points) on 4 vCPUs (Intel Xeon), summing to 33 s.", "Together these used 43 vCPU-minutes."]}}